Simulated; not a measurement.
{"formula": "Zn2TeS", "space_group": "Cm", "property": "point defect", "of": {"defect": "Te on Zn's site", "site": ["Zn", "2a", 0.2278, 0, 0.748]}, "method": {"name": "r²SCAN supercell at one k-point, searched from several starting structures in PBEsol, corrected for its size, and set against HSE06's band edges", "program": "VASP 6.6.1, with our DFT code for the band edges and the permittivity, and pydefect 0.10.1 for the correction"}, "notes": ["The remaining notes are on the crystal's structure and ground state.", "The gap in r²SCAN is typically 20 to 30% too narrow, by our tests."], "caution": "Some of these results are doubtful; see the notes after them.", "values": {"host_band_gap_eV": 2.1, "stable_charges": [2, 1, 0, -1, -2], "transition_levels": [{"charges": "+2/+1", "above_valence_band_eV": 0.07, "below_conduction_band_eV": 2.03}, {"charges": "+1/0", "above_valence_band_eV": 0.74, "below_conduction_band_eV": 1.36}, {"charges": "0/-1", "above_valence_band_eV": 1.21, "below_conduction_band_eV": 0.89}, {"charges": "-1/-2", "above_valence_band_eV": 1.68, "below_conduction_band_eV": 0.42}], "formation_energy_with_fermi_level_at_valence_band_top_eV": {"+2": 1.49, "+1": 1.56, "0": 2.3, "-1": 3.51, "-2": 5.19}, "formation_energy_with_fermi_level_in_mid_gap_eV": 2.3, "growth_for_these_energies": {"favours_the_defect": "most", "chemical_potentials_from_elements_at_0_K_eV": {"Te": 0.0, "Zn": -1.14}, "in_equilibrium_with": ["the phases into which the crystal would decompose, in its place", "elemental Te", "solid ZnTe from the Materials Project"]}, "opposite_growth": {"chemical_potentials_from_elements_at_0_K_eV": {"Te": -1.14, "Zn": 0.0}, "in_equilibrium_with": ["the phases into which the crystal would decompose, in its place", "elemental Zn", "solid ZnTe from the Materials Project"], "adds_to_formation_energy_eV": 2.27}, "unpaired_electrons": {"+2": 0, "+1": 1, "0": 0, "-1": 1, "-2": 0}, "capture_of_a_carrier": {"charge_before": -1, "captures": "hole", "zero_phonon_line_eV": 1.21, "relaxation_energy_eV": 0.54, "mean_phonon_energy_meV": 12, "huang_rhys_factor": null, "classical_barrier_to_nonradiative_capture_eV": 0.21, "emission_peak_if_radiative_eV": 0.67, "emission_width_at_300_K_eV": 0.4}}, "structure": {"cell": {"a": 13.464, "b": 4.078, "c": 7.037, "beta": 100.39}, "sites": [["Zn", "2a", 0, 0, 0], ["Zn", "2a", 0.2278, 0, 0.748], ["Zn", "2a", 0.4718, 0, 0.4433], ["Zn", "2a", 0.7437, 0, 0.2031], ["Te", "2a", 0.4256, 0, 0.7915], ["Te", "2a", 0.6692, 0, 0.5256], ["S", "2a", 0.1784, 0, 0.0482], ["S", "2a", 0.921, 0, 0.275]], "relaxed_in": "r²SCAN", "starting_structure": "a calculated one from the Alexandria database"}, "ground_state": {"method": "r²SCAN", "program": "our DFT code", "energy_above_hull_meV_per_atom": 50, "magnetic_order": "none"}, "notes_on_the_results": {"notes": ["Charges from +4 to −2 were calculated, in a supercell of 48 atoms whose images lie 10.7 Å apart. There, at one mean-value k-point, away from Γ, VASP relaxed 29 defect structures with PBEsol, and then, with r²SCAN, the best at each charge that the defect held. A relaxation stops, often at its first step in the second functional, once it is predicted to gain under 4 meV more in the first or 8 meV in the second, and that gain is counted. One that runs out of steps may have up to 50 meV left. The size correction (after Kumagai and Oba) uses a static permittivity of 9.8 to 10.2 by axis. Of three sites it is on the one that is lowest at a charge of +4, by 0.17 and 0.67 eV in PBEsol. Its other charges were started only there, and on another site its levels may differ. Of the four sites that Zn has, only three were calculated.", "Aligned by the mean electrostatic potential, HSE06's valence-band top lies 0.29 eV below r²SCAN's, and its conduction-band bottom 0.19 eV above r²SCAN's, whose gap is 1.61 eV with the supercell's settings. These values leave out spin–orbit coupling, which narrows the ground state's gap by 0.10 eV. Unless it is said below, a deep level stays put while those edges move, so its depth changes by that edge's shift.", "At a charge of +2, it has 3 Te at 2.79 to 2.84 Å and 1 S at 2.83 Å, where Zn had 1 S at 2.33 Å and 3 Te at 2.61 Å. At a charge of +1, with one unpaired electron and 83% of the atoms' spin on two Te, it has 3 Te at 2.76 to 3.26 Å and 1 S at 2.80 Å, where Zn had 1 S at 2.33 Å and 3 Te at 2.61 Å, and lies 0.6 Å off the site. At a charge of 0, it has 2 Te at 2.75 Å and 1 S at 2.79 Å, where Zn had 1 S at 2.33 Å and 3 Te at 2.61 Å (of which 1 Te is now 3.60 Å away), and lies 0.9 Å off the site. At a charge of −1, with one unpaired electron and 72% of the atoms' spin on two Te, it has 1 S at 2.45 Å, 1 Zn at 2.64 Å and 2 Te at 3.11 to 3.27 Å, where Zn had 1 S at 2.33 Å and 3 Te at 2.61 Å (of which 1 Te is now 3.57 Å away), and lies 1.3 Å off the site, and one S atom has moved 1.1 Å away from the defect's site. At a charge of −2, it has 1 S at 2.45 Å, 1 Zn at 2.57 Å and 1 Te at 3.12 Å, where Zn had 1 S at 2.33 Å and 3 Te at 2.61 Å (of which 2 Te are now 3.54 Å away), and lies 1.5 Å off the site, and one S atom has moved 1.3 Å away from the defect's site.", "These energies put the crystal 50 meV per atom above its competing phases of other formulas, so it is taken as level with them, which narrows the chemical potentials' range or fixes them.", "At a charge of −1 the defect can capture a hole from the valence-band top, which frees 1.21 eV. The atoms then move, by 19.2 amu^½ Å in mass-weighted distance, and give 0.54 eV to phonons, so the emission peaks at 0.67 eV. Of that relaxation, 0.08 eV is the correction for the cell's size, mostly for the ions' polarisation beyond it. The motion and its forces are only those within the cell. By the forces that set off that motion, the phonons' mean energy is 12 meV, and so the Huang–Rhys factor is 45. That makes the band 0.19 eV wide at half its height in the cold, and 0.40 eV at 300 K. The two states' parabolas cross 0.21 eV up, which is the classical barrier to capture without light. Any error in HSE06's gap passes into these energies. Stiff modes rule the phonons' mean energy, and far softer ones the atoms' motion, so that Huang–Rhys factor can't be trusted. In our tests in GaN, this method's emission peaks were 0.15 to 0.9 eV too low.", "That near the valence-band top, and at so high a charge, (+2/+1) may not lie in the gap at all, given the error of the correction for the cell's size.", "With the Fermi level at the valence-band top, the formation energy is 2.91 eV at a charge of +4 and 2.50 eV at +3. By these runs those charges are never stable, and in a larger cell the defect may not keep them.", "No growth is in equilibrium with so unstable a crystal. Its own atoms' chemical potentials are on average 0.05 eV higher than those that are used, and one element's may be many times that, which would shift the formation energies, but not the levels.", "The level (+2/+1) lies inside r²SCAN's own valence band, and would leave the gap if it moved with that edge to HSE06's. Only the nearest neighbours are listed, so longer bonds may be left out."], "on_the_method": {"known_error": "This sort of defect wasn't checked systematically, but donors' levels deeper than 0.1 eV were 0.4 eV from measured ones on average, and anion vacancies' 0.6 eV; formation energies were 0.5 eV off for Schottky and Frenkel pairs, nearly all in halides, and a like calculation of neutral oxygen vacancies was 0.8 eV off."}}, "run_times": {"this_property": ["Our DFT code, r²SCAN single point (8 atoms, 60 k-points): 5 s on 4 vCPUs (Intel Xeon 6975P-C).", "Our DFT code, HSE06 single point with band energies (8 atoms, 64 k-points, bands at 1 k-point): 79 s on 16 vCPUs (AMD EPYC).", "Our DFT code, r²SCAN single point with band energies (8 atoms, 96 k-points, bands at 4 k-points): 18 s on 4 vCPUs (Intel Xeon Platinum 8488C).", "Our DFT code, r²SCAN DFPT Γ-point phonons, permittivity and Born charges with their ground state (8 atoms, 80 k-points, 640-point k-mesh for the density and further k-points of its own for the field's response): 95 s on 16 vCPUs (AMD EPYC).", "pydefect, finite-size charge corrections, 31 runs: 2 to 4 s each on 4 vCPUs, summing to 72 s.", "Its runs, timed or not, include those on the perfect crystal, and any on an element, but not those behind its hull of competing phases."]}}